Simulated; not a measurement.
{"formula": "Ba11Ta6S26", "space_group": "P1", "property": "band gap under pressure", "method": {"name": "r²SCAN+rVV10, from cells of slightly less and more volume with the shape and atoms relaxed, at 0 K", "program": "dft", "known_error": "In our tests of r²SCAN on nine mostly stiff crystals without moments, the gap's dE/d ln V was on average 1.0 eV from the measured one and its dE/dP 7 meV per GPa, though a soft crystal's error per GPa can be many times that."}, "notes": ["The slopes leave out spin–orbit coupling, which can change them."], "caution": "Some of these results are doubtful; see the notes after them.", "values": {"gap_slope_with_pressure_meV_per_GPa": null, "gap_slope_with_log_volume_eV": null, "least_direct_gap_slope_with_log_volume_eV": null, "hydrostatic_bulk_modulus_GPa": 40.2}, "structure": {"cell": {"a": 6.818, "b": 11.958, "c": 14.323, "alpha": 97.41, "beta": 102.66, "gamma": 90.5}, "sites": [["Ba", "1a", 0, 0, 0], ["Ba", "1a", 0.019, 0.7003, 0.2077], ["Ba", "1a", 0.1018, 0.3572, 0.2148], ["Ba", "1a", 0.2034, 0.0632, 0.418], ["Ba", "1a", 0.2986, 0.4274, 0.5978], ["Ba", "1a", 0.4172, 0.1315, 0.8153], ["Ba", "1a", 0.5058, 0.4904, 0.003], ["Ba", "1a", 0.6066, 0.1599, 0.2045], ["Ba", "1a", 0.7152, 0.5562, 0.4205], ["Ba", "1a", 0.7844, 0.921, 0.5958], ["Ba", "1a", 0.9052, 0.628, 0.8088], ["Ta", "1a", 0.233, 0.7346, 0.4769], ["Ta", "1a", 0.3605, 0.7881, 0.714], ["Ta", "1a", 0.4774, 0.8101, 0.954], ["Ta", "1a", 0.7288, 0.2317, 0.4788], ["Ta", "1a", 0.8777, 0.2835, 0.7114], ["Ta", "1a", 0.9726, 0.3194, 0.9443], ["S", "1a", 0.0276, 0.5038, 0.0224], ["S", "1a", 0.0645, 0.6708, 0.612], ["S", "1a", 0.0563, 0.1808, 0.6057], ["S", "1a", 0.0862, 0.0938, 0.2097], ["S", "1a", 0.1652, 0.384, 0.8099], ["S", "1a", 0.1712, 0.8688, 0.8272], ["S", "1a", 0.2093, 0.5561, 0.3907], ["S", "1a", 0.2762, 0.9247, 0.6057], ["S", "1a", 0.2744, 0.2515, 0.0225], ["S", "1a", 0.3251, 0.7509, 0.0628], ["S", "1a", 0.417, 0.8192, 0.3888], ["S", "1a", 0.4181, 0.6396, 0.8247], ["S", "1a", 0.4479, 0.3046, 0.3916], ["S", "1a", 0.5146, 1.0032, 0.0064], ["S", "1a", 0.5404, 0.6806, 0.6015], ["S", "1a", 0.5647, 0.1758, 0.6094], ["S", "1a", 0.6611, 0.8828, 0.8004], ["S", "1a", 0.6715, 0.3764, 0.8186], ["S", "1a", 0.7082, 0.4952, 0.211], ["S", "1a", 0.7034, 0.0514, 0.3988], ["S", "1a", 0.7657, 0.2515, 0.0296], ["S", "1a", 0.791, 0.4235, 0.6054], ["S", "1a", 0.8048, 0.7564, 0.0062], ["S", "1a", 0.9187, 0.7969, 0.406], ["S", "1a", 0.9205, 0.1378, 0.8187], ["S", "1a", 0.9579, 0.3097, 0.4053]], "relaxed_in": "r²SCAN+rVV10", "starting_structure": "a calculated one from the Alexandria database"}, "ground_state": {"method": "r²SCAN+rVV10", "program": "dft", "energy_above_hull_meV_per_atom": 22, "band_gap_eV": 0.92, "band_gap_with_spin_orbit_eV": 0.91, "magnetic_order": "none"}, "notes_on_the_results": {"notes": ["With 2% less and more volume (steps of 0.02 in ln V), and the shape and atoms relaxed, the pressure changes by +0.86 and −0.75 GPa, which is a bulk modulus of 40.2 GPa. Each 1% of volume changes a by 0.36%, b by 0.44% and c by 0.21%, and the angles too.", "The r²SCAN+rVV10 gap changes by −75 meV when squeezed and by +87 meV when stretched. Those make no single slope. The squeezed side alone gives a dE/d ln V of 3.76 eV and the stretched side 4.35, and neither counts as a result.", "The least direct gap changes by −75 meV when squeezed and by +87 meV when stretched. Those make no single slope. The squeezed side alone gives a dE/d ln V of 3.76 eV and the stretched side 4.35, and neither counts as a result.", "The remaining notes are on the crystal's structure and ground state.", "At its size, the gap in r²SCAN+rVV10 is typically 20 to 40% too narrow, by our tests, and can be under half the real one."]}, "run_times": {"this_property": ["r²SCAN+rVV10 relaxation in a fixed cell, 11 runs (43 atoms, 48 k-points): from 3.0 min (7 steps) to 8.5 min (8 steps) on 16 vCPUs, summing to 62 min.", "r²SCAN+rVV10 single point with band energies, 3 runs (43 atoms, bands at 32 k-points): from 75 s (12 k-points) to 2.1 min (24 k-points) on 16 vCPUs (Intel Xeon), summing to 4.8 min.", "Together these used 18 vCPU-hours."]}}